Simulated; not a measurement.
{"film": "CoAl", "face": "CoAl(110)", "precursor": "Co(iPr-dad)2", "co_reactants": ["Al(C2H5)3"], "abbreviations": {"iPr-dad": "1,4-diisopropyl-1,4-diazabutadiene, C8H16N2"}, "about": "A calculated cycle of thermal atomic layer deposition (ALD), in growth on one face of the film itself, so it says nothing of nucleation on another material. Its values are calculated, and use a measurement only where they say so. The precursor and the process may never have been tried, and volatility wasn't calculated. * marks an adsorbed species, (g) a gas and (s) a solid. Formulas show which atoms are joined, and no multiple bonds.", "caveat": "In rev-vdW-DF2's tests of this slab with Cl, CO and an adatom, a finer k-mesh than the energies' moved an energy of adsorption by up to 0.02 eV (0.8%), a wider cell (where the site was the same) by 0.006 eV (0.3%), and more held layers by 0.04 eV (1.9%), where the percentages are of those energies' mean size. The clean slab has no moment in rev-vdW-DF2, but r²SCAN+rVV10 has a magnetic state that is 41 meV an atom lower, which isn't used.", "series": ["Thermal ALD on CoAl(110) with Al(C2H5)3, in which the metal's precursor changes", "Thermal ALD on CoAl(110) from Co(iPr-dad)2, in which the co-reactant changes", "Thermal ALD from Co(iPr-dad)2 and Al(C2H5)3, in which the film or its face changes"], "conditions": "Co(iPr-dad)2 at 10 Pa for 2 s, then Al(C2H5)3 at 100 Pa for 10 s, each followed by 5 s in vacuum. Single Al(C2H5)3 units are in equilibrium with larger molecules, which are taken to land as such units with no barrier.", "method": {"slab": "The slab was cut from the crystal at rev-vdW-DF2's lattice (a = 2.839 Å), and is 6.2 Å thick, with its lowest 50% of atoms held and Al and Co outermost. It's the face that NiAl and RhAl have lowest in rev-vdW-DF2, and its surface energy is 5% above that of CoAl's own lowest, (210), at the middle of the film's range of chemical potentials.", "dft": "Plane-wave PAW DFT in our DFT code. Each adsorbed fragment and each step was calculated alone on a slab about 11 to 14 Å wide. Learned potentials proposed poses and paths, and rev-vdW-DF2 gave the structures and the adsorbates' harmonic vibrations. r²SCAN+rVV10, optB88-vdW and RPBE are single points on those. optB88-vdW is close kin to rev-vdW-DF2, so their agreement shows little. RPBE has no dispersion, and can leave a molecule unbound on those structures, which acts as a false barrier to its landing, so its kinetics means little for bulky precursors. r²SCAN+rVV10 would make this slab a magnet, so for states with a moment it ran without spin, and rev-vdW-DF2's change with spin was added. ", "network": "The steps were listed by rule: the loss of each ligand, the scissions of small fragments, chosen transfers of H and of ligands, and the ways to volatile products. A step outside that list may be faster. A metal complex or silane that any of our cycles doses is taken only in the pose in which it lands, even where a step makes it on the face. Some have a form that is lower by 0.2 to about 2 eV, so such a step can be far too slow. A larger ligand breaks down only by the one or two routes that a rough search with the learned potential PET-MAD found easiest, and takes H in one order. That choice matters: for one Ru precursor, adding other cycles' carbon fragments cut the growth 7 to 600 times, and the precursor's own deposition thousands of times. The co-reactant by itself runs on all this cycle's steps, which depend on the precursor's ligands, so its own deposit, and whether growth counts as self-limited, can differ greatly between cycles on one face.", "rates": "Harmonic transition-state theory, on the adsorbates' own modes less a saddle's lowest, with those under 50 cm⁻¹ raised to that, and ideal gases with their full entropy. There's no tunnelling, and equivalent paths count once. Diffusion and a molecule's landing in its adsorbed state are assumed to have no barrier. An atom joins or leaves a solid, with no barrier, as a bare adatom. On a flat face a lone one usually lies well above the solid, so the last ligand may leave more easily at a real step or island. A metal atom can also do so with one of the face's O, as at a kink, and in a further run with one halogen. Either can give etching, which may or may not be real. Where DFT's layers of a compound film's own elements, or of Al or Zn, gather into islands, atoms also pass straight between those and the solids, which can speed etching as well as growth, though a step's values are a lone adatom's. Other atoms first have to leave theirs.", "simulation": "Our own mean-field rate equations, with 15 sites a nm² and nothing fitted to measurements, ran from the clean face for up to 100 cycles. Residues can go on building up for thousands, so even a growth that isn't marked as still changing may later fall, or stop. By-products never return, one with a metal, Si or B but no C or H leaves no faster than its vapour pressure in that functional allows (where it isn't also a reactant, and the calculated solids and 100 Pa of O2 can make it up; RPBE's is often many powers of ten above the others', and can give false etching), and the face keeps its structure. In a cycle, residues stay on top and block the face, and a solid that their chemical potentials favour is only noted. The precursor was also run by itself, on the steps that all its cycles on this face share, and once more with its metal's carbides, nitrides, oxides and phosphides free to grow and one atomic layer of the film within reach. Any carbon of its own can also become graphite, with no barrier, in a third such run, and in no other. In those three its own O, and its N except on a nitride, are crowded as its other fragments are. No other solid has a surface of its own, so the model can miss the growth of an oxide that ends a real window. The cycles ended sooner only where they repeated exactly, or were very slow to integrate. Any others are marked as still changing if their deposit varied by over 5% plus 0.005 atoms a nm² in the last 30, unless they swing. A swing's mean can depend on the time steps. The metal and each calculated compound of the film's two elements can grow, with no barrier to nucleation or to mixing, though a bare metal atom reaches a compound only through its pure solid, and one atomic layer of the earlier film can react in each cycle, or in the whole of a reactant's run by itself. Many windows rest on that depth. Bare foreign adatoms that are under 1e-20 a site name no solid, unless the face also holds islands of them, or bare carbon chains.", "crowding": "A fragment's binding weakens as in DFT's layers of it, or of one with the same two or more atoms other than H, and steeply beyond the densest, which a small cell can make too sharp for a large ligand. Any other, and NH3, is raised by the layer's spreading pressure times its van der Waals footprint, and if it's volatile by at most its binding. Any attraction in DFT's layers is left out, unless single atoms gather into islands. A gas with a calculated vapour pressure counts as volatile above 1e-4 Pa, a sharp switch that can itself start or stop the growth. Only this cycle's own layers lend their curves, so another cycle on this face may crowd the same fragment differently. A molecule that may lie on top of the layer takes almost no room, so one that evaporates slowly can pile up past a layer. A metal complex's saddle is raised as its reactants are, and any other by the mean of its two sides. There are no hydrogen bonds between unlike species, so NH3 and H2O are hindered too much. In 5678 of our rev-vdW-DF2 calculations of a fragment or a saddle in a layer of another, made after this rule was chosen, the mean rise was 0.52 eV, and 0.80 eV by this rule, whose mean error was 0.50 eV (77% of the rises' mean size). 40% of those layers were of O, CO, Cl or F, and 75% on pure metals. A full layer can jam, since a step's products need their whole size in it, which can give a false lack of growth. Growth can be very sensitive to those sizes: making one residue 7% smaller cut one cycle's a hundredfold, and giving fragments that differ only in H their own sizes, in place of one, moved some onsets by over 200 K, in several functionals alike. The model also assumes that H crowds only H, that bare metal atoms crowd only each other, that a co-reactant's own O, N, halogen, Si, B, Al or Zn species crowd only each other (but for O beside a halide or oxide precursor), and that all the rest crowd each other. In DFT's layers those groups do crowd each other. The assumption stands in for a real layer's defects and for reactions on top of it, so the groups' amounts can add up to more than a real face holds. One further run has a single group. Where a layer was calculated in two cells, and its lone fragment binds more strongly in the wider one than in the narrower, that gain is left out, as is any smaller repulsion."}, "checks_against_measurements": ["This model missed our pass mark against published processes (70% of each outcome right, and temperatures within 50 K, better than guessing their median and 75% in order). So did an earlier version, whose cases guided its changes. It ran at its own doses, on flat faces, and is fitted to no case, but wasn't built blind to any. Growth counted, self-limited or not, at any temperature that the paper tried, unless one foreign solid stayed favoured. The figures are rev-vdW-DF2's. Its new cases are too few for a pass. Of 6 processes that grew the metal, it grew it in 3, but all of those are just old cases with one more dose. In 6 that grew an oxide or a nitride, it grew no metal, but nothing else either. For 7 precursors, its temperatures of decomposition were a mean 219 K from the published ones (42% of the absolute temperature; +162 K with its sign), or 120 K (23%; +40 K) if their carbon can become graphite, against 85 K for guessing their median. Many of the published ones are only upper bounds, and one is disputed. On the old cases, which are no test of the changes, it grew the metal in 19 of the 24 that did (RPBE in 4, and rev-vdW-DF2 in 2 if every adsorbate crowds every other), and wrongly in 3 of the 11 that didn't. It was off by 78 K (16%; +58 K) in 18 lowest reported temperatures of growth, against 47 K for guessing, and by 267 K (50%; +255 K) in 8 of decomposition, or 126 K (24%; +37 K) with graphite, against 86 K. Temperatures outside 50 to 650 °C count as those ends, and without graphite 9 of the 15 precursors didn't decompose below 650 °C. Most of the processes that grew the metal burn the ligands of Ru, Rh or Ir, and none confirms the model's growth from a chloride, or of a silicide or an aluminide.", "Against the tabulated enthalpies of 26 whole reactions of 12 precursors (halides, carbonyls and RuO₄), for each molecule of precursor, the mean absolute error was 1.57 eV (47% of the mean size) in rev-vdW-DF2, 1.59 (47%) in r²SCAN+rVV10, 1.94 (57%) in optB88-vdW and 1.76 (52%) in RPBE. Every one was too far uphill in every method, so the methods' spread doesn't show this error. VASP repeated three of them in all but RPBE, and was a further 0.05 to 0.36 eV uphill (2% to 13% of the error). In rev-vdW-DF2, 93 differences between them of over 0.3 eV (5.1 on average) were 15% off, and 95% had the right sign. So rev-vdW-DF2 missed our pass mark (0.5 eV and 15%). For 3 that burn two precursors' ligands, the mean absolute error was 5.53 eV (8.9% of the mean size) in rev-vdW-DF2, 4.46 (7.1%) in r²SCAN+rVV10, 5.67 (9.1%) in optB88-vdW and 4.88 (7.8%) in RPBE. So rev-vdW-DF2 missed our pass mark (the same).", "Against 15 barriers of small molecules on Ru, Rh, Ir and NiAl, derived from measurements (three are those of functionals that match molecular beams, one of them RPBE), the mean absolute error was 0.41 eV (46% of the mean size) in rev-vdW-DF2, 0.50 (55%) in r²SCAN+rVV10, 0.35 (39%) in optB88-vdW and 0.16 (18%) in RPBE. On average rev-vdW-DF2 put the 7 from the gas 0.56 eV (77%) too low, the 5 splittings on the surface 0.29 eV (31%) too low and the 3 recombinations 0.28 eV (22%) too high. In rev-vdW-DF2, 29 differences between them of over 0.2 eV (0.87 on average) were 58% off, and 86% had the right sign. So rev-vdW-DF2 missed our pass mark (0.2 eV and 25%, with differences under 50% off and 85% right in sign). RPBE met it. Trends between faces are barely tested. No measured case had a halogen, a precursor or a large ligand, or was on Mo or a silicide.", "Against 9 binding energies of H, O and small molecules on Ru, Rh and Ir, derived from measurements, the mean absolute error was 0.33 eV (29% of the mean size) in rev-vdW-DF2, 0.49 (43%) in r²SCAN+rVV10, 0.33 (29%) in optB88-vdW and 0.29 (25%) in RPBE. In rev-vdW-DF2, all of them were too strong. RPBE's error is mostly that of NH₃ and two alkanes, which it binds too weakly or not at all. In rev-vdW-DF2, 7 differences between them of over 0.2 eV (0.61 on average) were 25% off, and 100% had the right sign. So rev-vdW-DF2 missed our pass mark (0.2 eV and 25%, with differences under 50% off and 85% right in sign). Trends between faces are barely tested. No measured case had a halogen, a precursor or a large ligand, or was on Mo or a compound."], "this_network": {"fragments": 69, "steps": {"with a saddle": 97, "with no saddle on their lowest proposed path": 1, "with an estimated top": 1}, "layers": 15}, "how_steps_are_given": "Each functional's list is the reaction energy and the barrier (electronic, in eV), and log10 of the rate constant per second at 200, 300 and 400 °C. All are for the bare face, and count from reactants that lie apart, so crowding changes them. A rate is the constant times each reactant's coverage, and a landing's is for one site at its dose's pressure. The bonds and the prefactor are rev-vdW-DF2's, and the prefactor goes with the electronic barrier at 300 °C. The lists of fastest steps rank only scissions, chosen transfers and desorption, and not additions or most other reverse steps, which may be faster.", "cycle": {"simulation": "rev-vdW-DF2's at 400 °C", "outcome": "no growth of CoAl, with solid C favoured", "route": "A closed route for one unit of film, which doesn't run at any useful rate. It's pieced together from the commonest steps in any of that simulation's cycles, with a preference for taking up a co-reactant and for ordinary by-products.", "net": {"reaction": "Co(iPr-dad)2(g) + Al(C2H5)3(g) → CoAl(s) + 9 C2H4(g) + 4 HCN(g) + 7/2 H2(g)", "electronic energy, and free energy at 200, 300 and 400 °C with each gas at 1 bar, in eV": {"rev-vdW-DF2": [12.39, 0.3, -1.87, -4.03], "r²SCAN+rVV10": [14.08, 1.99, -0.18, -2.34], "optB88-vdW": [12.18, 0.08, -2.08, -4.24], "RPBE": [8.93, -3.16, -5.33, -7.48]}, "agreement": "The functionals agree on the sign at 300 °C, where they differ by up to 5.15 eV, or 218% of its mean size.", "by_other_methods": {"about": "Enthalpy at 298 K, partly from measurement. The gases and the solid's free atoms are in each method, in Gaussians, with rev-vdW-DF2's vibrations. The atoms condense by their elements' measured enthalpies of sublimation (CRC Handbook, 2000), and a compound forms from its elements in rev-vdW-DF2. It has no spin–orbit coupling, whose lowering of a heavy atom would put deposition further downhill. No rate or simulation uses it. Against the tabulated enthalpies of 12 reductions of gaseous halides and oxides by H₂, the mean absolute error was 0.46 eV (20% of the mean size) in ωB97M-V, 0.55 (23%) in ωB97M(2) and 0.35 (15%) in CCSD(T). So ωB97M-V missed our pass mark (0.5 eV and 15%). On the 26 reactions by which the slabs' methods were checked, the mean absolute error was 0.72 eV (21% of the mean size) in ωB97M-V, 0.85 (25%) in ωB97M(2) and 0.32 (9.4%) in CCSD(T). On the 3 that burn ligands, the mean absolute error was 1.68 eV (2.7% of the mean size) in ωB97M-V, 1.68 (2.7%) in ωB97M(2) and 0.32 (2.1%) in CCSD(T) (on the 1 that gave a value). No scored case had Rh or Ir. The double hybrid ωB97M(2) can break down on Ni and Co complexes: it gives 4.0 eV for Ni(CO)4 → Ni + 4 CO, over twice CCSD(T)'s 1.9. No scored case had Co.", "enthalpy_at_25_°C_eV": {"ωB97M-V": 10.43, "ωB97M(2)": 10.51}}}, "doses": [{"dose": "Co(iPr-dad)2", "sum": "Co(iPr-dad)2(g) + Al* → CoAl(s) + 4 HCN(g) + 7/2 H2(g) + 6 C2* + 21 H*", "steps": [{"step": "Co(iPr-dad)2(g) → Co(iPr-dad)2*", "rev-vdW-DF2": [-2.33, 0.0, 3.6, 3.6, 3.6], "r²SCAN+rVV10": [-2.47, 0.0, 3.6, 3.6, 3.6], "optB88-vdW": [-2.32, 0.0, 3.6, 3.6, 3.6], "RPBE": [1.42, 1.42, -21.8, -19.1, -17.1]}, {"step": "Co(iPr-dad)2* → Co(CH3CH(CH3)NCHCHNC(CH3)CH3)(iPr-dad)* + H*", "rev-vdW-DF2": [-1.91, 0.41, 10.1, 10.6, 11.0], "r²SCAN+rVV10": [-1.88, 0.56, 8.5, 9.3, 9.9], "optB88-vdW": [-1.72, 0.46, 9.5, 10.2, 10.6], "RPBE": [-1.75, 0.22, 12.1, 12.3, 12.5], "bonds_at_the_saddle": "C–H 1.57 Å", "log10_prefactor": 14.2}, {"step": "Co(CH3CH(CH3)NCHCHNC(CH3)CH3)(iPr-dad)* → Co(iPr-dad)* + CH3CH(CH3)NCHCHNC(CH3)CH3*", "rev-vdW-DF2": [-0.4, 1.08, 1.9, 3.9, 5.3], "r²SCAN+rVV10": [2.1, 4.1, 5.4], "optB88-vdW": [-0.24, 0.96, 3.2, 4.9, 6.2], "RPBE": [-0.65, 0.57, 7.3, 8.3, 9.1], "bonds_at_the_saddle": "Co–N 2.74 Å", "log10_prefactor": 13.4}, {"step": "Co(iPr-dad)* → Co(CH3CH(CH3)NCHCHNC(CH3)CH3)* + H*", "rev-vdW-DF2": [-0.33, 0.12, 12.5, 12.6, 12.6], "r²SCAN+rVV10": [-0.38, 0.09, 12.7, 12.8, 12.8], "optB88-vdW": [-0.3, 0.15, 12.2, 12.3, 12.4], "RPBE": [-0.41, 0.2, 11.6, 11.8, 12.0], "bonds_at_the_saddle": "C–H 1.57 Å", "log10_prefactor": 13.6}, {"step": "Co(CH3CH(CH3)NCHCHNC(CH3)CH3)* → Co* + CH3CH(CH3)NCHCHNC(CH3)CH3*", "rev-vdW-DF2": [-0.3, 1.08, 1.7, 3.6, 5.0], "r²SCAN+rVV10": [-0.03, -0.5, 1.8, 3.4], "optB88-vdW": [-0.23, 1.02, 2.2, 4.1, 5.4], "RPBE": [-0.1, 1.16, 0.7, 2.8, 4.3], "bonds_at_the_saddle": "Co–N 2.67 Å", "log10_prefactor": 13.1}, {"step": "CH3CH(CH3)NCHCHNC(CH3)CH3* → CH3CH(CH3)NCHCHNC(CH2)CH3* + H*", "times": "2", "rev-vdW-DF2": [-0.7, 0.77, 7.0, 8.2, 9.0], "r²SCAN+rVV10": [-0.87, 0.71, 7.7, 8.8, 9.5], "optB88-vdW": [-0.6, 0.78, 7.0, 8.2, 9.0], "RPBE": [-0.46, 0.8, 6.7, 7.9, 8.8], "bonds_at_the_saddle": "C–H 1.53 Å", "log10_prefactor": 15.0}, {"step": "CH3CH(CH3)NCHCHNC(CH2)CH3* → CH3CH(CH3)NCHCHNC(CH)CH3* + H*", "times": "2", "rev-vdW-DF2": [-0.27, 0.25, 11.5, 11.9, 12.1], "r²SCAN+rVV10": [-0.28, 0.25, 11.6, 11.9, 12.1], "optB88-vdW": [-0.26, 0.28, 11.3, 11.7, 11.9], "RPBE": [-0.26, 0.28, 11.2, 11.6, 11.9], "bonds_at_the_saddle": "C–H 1.67 Å", "log10_prefactor": 14.1}, {"step": "CH3CH(CH3)NCHCHNC(CH)CH3* → CH3CH(CH3)NCCHNC(CH)CH3* + H*", "times": "2", "rev-vdW-DF2": [-0.47, 0.8, 5.8, 7.1, 8.0], "r²SCAN+rVV10": [-0.56, 0.73, 6.5, 7.7, 8.6], "optB88-vdW": [-0.42, 0.81, 5.7, 7.0, 8.0], "RPBE": [-0.47, 0.73, 6.5, 7.7, 8.5], "bonds_at_the_saddle": "C–H 1.46 Å", "log10_prefactor": 14.1}, {"step": "CH3CH(CH3)NCCHNC(CH)CH3* → CH3CH(CH3)NCCHNC(C)CH3* + H*", "times": "2", "rev-vdW-DF2": [-0.05, 0.73, 6.8, 7.9, 8.8], "r²SCAN+rVV10": [-0.08, 0.77, 6.4, 7.6, 8.5], "optB88-vdW": [0.01, 0.76, 6.5, 7.7, 8.5], "RPBE": [0.0, 0.85, 5.5, 6.8, 7.8], "bonds_at_the_saddle": "C–H 1.54 Å", "log10_prefactor": 14.3}, {"step": "CH3CH(CH3)NCCHNC(C)CH3* → CH3CH(CH3)NCCHN* + CH3CC*", "times": "2", "rev-vdW-DF2": [0.05, 0.82, 5.1, 6.6, 7.6], "r²SCAN+rVV10": [-0.24, 0.73, 6.2, 7.5, 8.4], "optB88-vdW": [0.03, 0.85, 4.9, 6.4, 7.5], "RPBE": [-0.12, 0.91, 4.2, 5.9, 7.0], "bonds_at_the_saddle": "C–N 1.79 Å", "log10_prefactor": 13.9}, {"step": "CH3CH(CH3)NCCHN* → CH3C(CH3)NCCHN* + H*", "times": "2", "rev-vdW-DF2": [-0.55, 0.79, 6.1, 7.3, 8.1], "r²SCAN+rVV10": [-0.52, 0.88, 5.2, 6.5, 7.5], "optB88-vdW": [-0.48, 0.81, 5.9, 7.1, 7.9], "RPBE": [-0.5, 1.0, 3.9, 5.5, 6.6], "bonds_at_the_saddle": "C–H 1.45 Å", "log10_prefactor": 14.2}, {"step": "CH3C(CH3)NCCHN* → CH3C(CH2)NCCHN* + H*", "times": "2", "rev-vdW-DF2": [-0.21, 0.87, 5.1, 6.5, 7.4], "r²SCAN+rVV10": [-0.38, 0.82, 5.6, 6.9, 7.7], "optB88-vdW": [-0.04, 0.94, 4.3, 5.8, 6.8], "RPBE": [0.36, 1.17, 1.9, 3.8, 5.1], "bonds_at_the_saddle": "C–H 1.52 Å", "log10_prefactor": 14.1}, {"step": "CH3C(CH2)NCCHN* → CH3C(CH)NCCHN* + H*", "times": "2", "rev-vdW-DF2": [-0.33, 0.25, 11.6, 12.0, 12.2], "r²SCAN+rVV10": [-0.44, 0.24, 11.7, 12.0, 12.2], "optB88-vdW": [-0.32, 0.28, 11.3, 11.7, 12.0], "RPBE": [-0.43, 0.27, 11.3, 11.7, 12.0], "bonds_at_the_saddle": "C–H 1.67 Å", "log10_prefactor": 14.1}, {"step": "CH3C(CH)NCCHN* → CH3C(C)NCCHN* + H*", "times": "2", "rev-vdW-DF2": [-0.3, 0.32, 11.8, 12.3, 12.6], "r²SCAN+rVV10": [-0.19, 10.4, 11.1, 11.6], "optB88-vdW": [-0.28, 0.36, 11.4, 11.9, 12.3], "RPBE": [-0.43, 0.2, 13.0, 13.1, 13.1], "bonds_at_the_saddle": "C–H 1.57 Å", "log10_prefactor": 15.1}, {"step": "CH3C(C)NCCHN* → CH3C(C)NC* + HCN*", "times": "2", "rev-vdW-DF2": [-0.44, 0.8, 3.0, 4.6], "r²SCAN+rVV10": [-0.6, 0.8, 3.1, 4.7], "optB88-vdW": [-0.35, 1.38, -0.2, 2.2, 3.9], "RPBE": [-0.53, 1.17, 2.0, 4.1, 5.5], "bonds_at_the_saddle": "C–C 1.81 Å", "log10_prefactor": 14.3}, {"step": "CH3C(C)NC* → CH3CC* + CN*", "times": "2", "rev-vdW-DF2": [-0.17, 0.79, 4.5, 5.9, 7.0], "r²SCAN+rVV10": [-0.48, 0.59, 6.5, 7.6, 8.4], "optB88-vdW": [-0.21, 0.75, 4.9, 6.3, 7.2], "RPBE": [-0.03, 0.92, 3.1, 4.8, 6.0], "bonds_at_the_saddle": "N–C 1.89 Å", "log10_prefactor": 12.8}, {"step": "CH3CC* → CH2CC* + H*", "times": "4", "rev-vdW-DF2": [0.12, 0.99, 3.4, 4.9, 6.0], "r²SCAN+rVV10": [0.1, 1.0, 3.2, 4.8, 5.9], "optB88-vdW": [0.16, 1.05, 2.7, 4.4, 5.5], "RPBE": [0.19, 1.15, 1.6, 3.5, 4.8], "bonds_at_the_saddle": "C–H 1.59 Å", "log10_prefactor": 13.6}, {"step": "CH2CC* → CHCC* + H*", "times": "4", "rev-vdW-DF2": [0.03, 0.83, 4.7, 6.0, 6.9], "r²SCAN+rVV10": [-0.09, 0.77, 5.3, 6.5, 7.3], "optB88-vdW": [0.1, 0.95, 3.4, 4.9, 6.0], "RPBE": [0.39, 1.12, 1.5, 3.3, 4.6], "bonds_at_the_saddle": "C–H 1.62 Å", "log10_prefactor": 13.2}, {"step": "CHCC* → CCC* + H*", "times": "4", "rev-vdW-DF2": [-0.13, 0.68, 7.2, 8.2, 9.0], "r²SCAN+rVV10": [-0.19, 0.71, 6.8, 7.9, 8.7], "optB88-vdW": [-0.05, 0.75, 6.4, 7.6, 8.5], "RPBE": [-0.15, 0.69, 7.1, 8.1, 8.9], "bonds_at_the_saddle": "C–H 1.68 Å", "log10_prefactor": 14.2}, {"step": "CCC* → C2* + C*", "times": "4", "rev-vdW-DF2": [-0.07, 1.19, 0.1, 2.3, 3.8], "r²SCAN+rVV10": [-0.11, 1.14, 0.7, 2.8, 4.3], "optB88-vdW": [-0.14, 1.2, 0.0, 2.2, 3.8], "RPBE": [0.18, 1.41, -2.2, 0.4, 2.2], "bonds_at_the_saddle": "C–C 1.86 Å", "log10_prefactor": 12.8}, {"step": "CN* + H* → HCN*", "times": "2", "rev-vdW-DF2": [0.03, 1.0, 2.5, 4.3, 5.7], "r²SCAN+rVV10": [0.03, 1.07, 1.7, 3.7, 5.1], "optB88-vdW": [0.02, 1.03, 2.2, 4.1, 5.4], "RPBE": [0.11, 0.99, 2.5, 4.4, 5.7], "bonds_at_the_saddle": "C–H 1.41 Å", "log10_prefactor": 13.1}, {"step": "HCN* → HCN(g)", "times": "4", "rev-vdW-DF2": [2.29, 2.29, -6.8, -2.6, 0.3], "r²SCAN+rVV10": [2.67, 2.67, -10.8, -5.9, -2.5], "optB88-vdW": [2.17, 2.17, -5.5, -1.6, 1.2], "RPBE": [1.47, 1.47, 1.9, 4.6, 6.4], "log10_prefactor": 17.5}, {"step": "2 C* → C2*", "times": "2", "rev-vdW-DF2": [0.5, 1.68, -4.3, -1.2, 1.0], "r²SCAN+rVV10": [0.77, 1.94, -7.0, -3.5, -1.0], "optB88-vdW": [0.38, 1.67, -4.2, -1.1, 1.1], "RPBE": [0.2, 1.73, -4.9, -1.7, 0.6], "bonds_at_the_saddle": "C–C 2.00 Å", "log10_prefactor": 13.6}, {"step": "2 H* → H2*, with no saddle by assumption", "times": "7/2", "note": "Many starts of H2* fell apart as they relaxed on the learned potential PET-MAD, so the simulation lets it split and rejoin with no saddle, beside any path that has one. DFT didn't test that.", "reaction_energy_eV": {"rev-vdW-DF2": 1.43, "r²SCAN+rVV10": 1.67, "optB88-vdW": 1.3, "RPBE": 1.2}}, {"step": "H2* → H2(g)", "times": "7/2", "rev-vdW-DF2": [0.04, 0.04, 11.6, 11.5, 11.4], "r²SCAN+rVV10": [0.04, 0.04, 11.7, 11.6, 11.5], "optB88-vdW": [0.05, 0.05, 11.5, 11.4, 11.3], "RPBE": [0.0, 0.0, 12.1, 11.9, 11.8], "log10_prefactor": 11.9}, {"step": "Co* → Co(s)", "note": "r²SCAN+rVV10's energy is left out, since the adatom's borrowed change with spin wouldn't cancel against the solid's own. That functional's simulation still uses it.", "reaction_energy_eV": {"rev-vdW-DF2": -0.96, "optB88-vdW": -0.91, "RPBE": -0.7}}, {"step": "Co(s) + Al* → CoAl(s)", "reaction_energy_eV": {"rev-vdW-DF2": -0.65, "r²SCAN+rVV10": -0.53, "optB88-vdW": -0.62, "RPBE": -0.77}}]}, {"dose": "Al(C2H5)3", "sum": "Al(C2H5)3(g) + 6 C2* + 21 H* → Al* + 9 C2H4(g)", "steps": [{"step": "Al(C2H5)3(g) → Al(C2H5)3*", "rev-vdW-DF2": [-1.7, 0.0, 4.9, 4.8, 4.8], "r²SCAN+rVV10": [-1.89, 0.0, 4.9, 4.8, 4.8], "optB88-vdW": [-1.68, 0.0, 4.9, 4.8, 4.8], "RPBE": [-0.24, 0.0, 1.4, 1.2, 1.0]}, {"step": "Al(C2H5)3* → Al(C2H5)2* + C2H5*", "note": "Its lowest proposed path had no saddle. Any further barrier is the height of a pose on that path over the lowest one.", "rev-vdW-DF2": [-0.58, 0.0, 13.0, 12.8, 12.7], "r²SCAN+rVV10": [-0.84, 0.0, 13.0, 13.1, 13.1], "optB88-vdW": [-0.42, 0.05, 12.5, 12.4, 12.4], "RPBE": [0.28, 10.0, 10.4, 10.7], "log10_prefactor": 12.8}, {"step": "Al(C2H5)2* → Al(C2H5)* + C2H5*", "rev-vdW-DF2": [-0.44, 0.01, 12.4, 12.4, 12.4], "r²SCAN+rVV10": [-0.52, 0.02, 12.3, 12.3, 12.3], "optB88-vdW": [-0.36, 0.02, 12.3, 12.3, 12.4], "RPBE": [0.03, 12.2, 12.2, 12.3], "bonds_at_the_saddle": "Al–C 2.40 Å", "log10_prefactor": 12.5}, {"step": "Al(C2H5)* → Al* + C2H5*", "rev-vdW-DF2": [0.57, 1.26, -0.9, 1.3, 2.9], "r²SCAN+rVV10": [0.53, 1.35, -1.8, 0.6, 2.3], "optB88-vdW": [0.69, 1.35, -1.9, 0.5, 2.2], "RPBE": [1.09, 1.71, -5.8, -2.7, -0.5], "bonds_at_the_saddle": "Al–C 2.45 Å", "log10_prefactor": 12.4}, {"step": "C2H5* → C2H4* + H*", "times": "3", "rev-vdW-DF2": [-0.72, 0.17, 11.3, 11.5, 11.6], "r²SCAN+rVV10": [-0.82, 0.14, 11.6, 11.7, 11.8], "optB88-vdW": [-0.62, 0.28, 10.2, 10.5, 10.8], "RPBE": [-0.54, 0.32, 9.7, 10.1, 10.4], "bonds_at_the_saddle": "C–H 1.44 Å", "log10_prefactor": 13.0}, {"step": "C2* + H* → CHC*", "times": "6", "rev-vdW-DF2": [-0.28, 1.02, 2.3, 4.2, 5.5], "r²SCAN+rVV10": [-0.32, 1.02, 2.3, 4.2, 5.5], "optB88-vdW": [-0.27, 1.8, 3.8, 5.2], "RPBE": [-0.35, 0.99, 2.5, 4.4, 5.7], "bonds_at_the_saddle": "C–H 1.62 Å", "log10_prefactor": 13.1}, {"step": "CHC* + H* → CH2C*", "times": "6", "rev-vdW-DF2": [0.02, 0.92, 3.8, 5.5, 6.7], "r²SCAN+rVV10": [0.06, 0.96, 3.3, 5.1, 6.4], "optB88-vdW": [0.0, 0.95, 3.4, 5.2, 6.5], "RPBE": [-0.16, 0.81, 4.9, 6.4, 7.5], "bonds_at_the_saddle": "C–H 1.48 Å", "log10_prefactor": 13.6}, {"step": "CH2C* + H* → CH2CH*", "times": "6", "rev-vdW-DF2": [0.51, 0.88, 3.4, 5.1, 6.2], "r²SCAN+rVV10": [0.62, 1.01, 2.1, 4.0, 5.3], "optB88-vdW": [0.47, 0.86, 3.6, 5.2, 6.4], "RPBE": [0.46, 0.91, 3.1, 4.8, 6.0], "bonds_at_the_saddle": "C–H 1.58 Å", "log10_prefactor": 12.8}, {"step": "CH2CH* + H* → C2H4*", "times": "6", "rev-vdW-DF2": [0.2, 0.5, 7.4, 8.4, 9.1], "r²SCAN+rVV10": [0.22, 0.52, 7.3, 8.3, 9.0], "optB88-vdW": [0.18, 0.52, 7.3, 8.3, 9.0], "RPBE": [0.16, 0.51, 7.4, 8.3, 9.0], "bonds_at_the_saddle": "C–H 1.70 Å", "log10_prefactor": 12.8}, {"step": "C2H4* → C2H4(g)", "times": "9", "rev-vdW-DF2": [1.4, 1.4, 2.4, 5.0, 6.7], "r²SCAN+rVV10": [1.69, 1.69, -0.7, 2.4, 4.5], "optB88-vdW": [1.25, 1.25, 4.0, 6.3, 7.8], "RPBE": [0.61, 0.61, 10.8, 11.9, 12.6], "log10_prefactor": 17.2}]}]}, "competing_reactions": {"fastest_steps_of_each_reactant_and_ligand": {"Co(iPr-dad)2*": [{"step": "Co(iPr-dad)2* → Co(CH3CH(CH3)NCHCHNC(CH3)CH3)(iPr-dad)* + H*", "values": "as above"}, {"step": "Co(iPr-dad)2* → Co(iPr-dad)* + iPr-dad*", "note": "Its top is the highest of several saddles.", "rev-vdW-DF2": [-2.15, 0.95, 5.3, 6.9, 8.1], "r²SCAN+rVV10": [-2.1, 0.7, 3.2, 4.9], "optB88-vdW": [-1.92, 0.84, 6.4, 7.8, 8.9], "RPBE": [-2.43, 0.0, 13.0, 13.1, 13.1], "bonds_at_the_saddle": "Co–N 2.71 Å", "log10_prefactor": 15.3}, {"step": "Co(iPr-dad)2* → Co(iPr-dad)2(g)", "rev-vdW-DF2": [2.33, 2.33, -1.5, 2.8, 5.8], "r²SCAN+rVV10": [2.47, 2.47, -3.0, 1.5, 4.7], "optB88-vdW": [2.32, 2.32, -1.3, 2.9, 5.9], "RPBE": [-1.42, 0.0, 13.0, 13.1, 13.1], "log10_prefactor": 23.3}], "Al(C2H5)3*": [{"step": "Al(C2H5)3* → Al(C2H5)2* + C2H5*", "values": "as above"}, {"step": "Al(C2H5)3* → Al(C2H5)3(g)", "rev-vdW-DF2": [1.7, 1.7, 1.0, 4.0, 6.1], "r²SCAN+rVV10": [1.89, 1.89, -1.1, 2.3, 4.6], "optB88-vdW": [1.68, 1.68, 1.2, 4.2, 6.2], "RPBE": [0.24, 0.24, 13.0, 13.1, 13.1], "log10_prefactor": 18.9}], "iPr-dad*": [{"step": "iPr-dad* → 2 CH3CH(CH3)NCH*", "rev-vdW-DF2": [-0.56, 0.33, 9.9, 10.5, 10.9], "r²SCAN+rVV10": [-0.73, 0.28, 10.5, 11.0, 11.4], "optB88-vdW": [-0.53, 0.36, 9.6, 10.2, 10.7], "RPBE": [-0.71, 0.34, 9.8, 10.4, 10.9], "bonds_at_the_saddle": "C–C 1.79 Å", "log10_prefactor": 13.4}, {"step": "iPr-dad* → CH3CH(CH3)NCHCHNC(CH3)CH3* + H*", "rev-vdW-DF2": [-0.17, 0.62, 7.2, 8.1, 8.8], "r²SCAN+rVV10": [-0.23, 0.59, 7.5, 8.4, 9.0], "optB88-vdW": [-0.04, 0.75, 5.8, 7.0, 7.9], "RPBE": [0.03, 0.81, 5.2, 6.5, 7.4], "bonds_at_the_saddle": "C–H 1.42 Å", "log10_prefactor": 13.6}, {"step": "iPr-dad* → iPr-dad(g)", "rev-vdW-DF2": [3.23, 3.23, -14.1, -8.1, -4.0], "r²SCAN+rVV10": [3.58, 3.58, -17.8, -11.2, -6.6], "optB88-vdW": [3.19, 3.19, -13.6, -7.8, -3.7], "RPBE": [0.92, 0.92, 10.6, 12.2, 13.1], "log10_prefactor": 20.3}], "C2H5*": [{"step": "C2H5* → C2H4* + H*", "values": "as above"}, {"step": "C2H5* → CH3CH* + H*", "rev-vdW-DF2": [0.26, 11.0, 11.4, 11.6], "r²SCAN+rVV10": [-0.55, 0.31, 10.5, 11.0, 11.3], "optB88-vdW": [-0.34, 0.3, 10.6, 11.0, 11.3], "RPBE": [-0.37, 0.3, 10.7, 11.1, 11.4], "bonds_at_the_saddle": "C–H 1.65 Å", "log10_prefactor": 13.7}, {"step": "C2H5* → CH2* + CH3*", "rev-vdW-DF2": [0.01, 1.11, 1.3, 3.4, 4.8], "r²SCAN+rVV10": [-0.18, 1.2, 0.4, 2.6, 4.1], "optB88-vdW": [0.13, 1.13, 1.1, 3.2, 4.6], "RPBE": [0.19, 1.2, 0.4, 2.6, 4.1], "bonds_at_the_saddle": "C–C 2.01 Å", "log10_prefactor": 13.1}]}, "the_precursor_alone": {"about": "One dose and purge of the precursor on the clean face at 400 °C, in rev-vdW-DF2's simulation.", "gases_given_off_less_taken_up_per_nm2": {"H2(g)": 12, "HCN(g)": 1.4, "Co(iPr-dad)2(g)": -0.78}, "left_on_each_nm2": {"CCC*": 3.0, "CN*": 1.7, "Co*": 0.24, "C*": 0.11, "C2*": 0.071}, "one_of_its_routes": "Co(iPr-dad)2(g) → Co(s) + 2 HCN(g) + 4 CCC* + 15 H2(g) + 2 CN*", "steps": [{"step": "Co(iPr-dad)2(g) → Co(iPr-dad)2*", "values": "as above"}, {"step": "Co(iPr-dad)2* → Co(CH3CH(CH3)NCHCHNC(CH3)CH3)(iPr-dad)* + H*", "values": "as above"}, {"step": "Co(CH3CH(CH3)NCHCHNC(CH3)CH3)(iPr-dad)* → Co(iPr-dad)* + CH3CH(CH3)NCHCHNC(CH3)CH3*", "values": "as above"}, {"step": "Co(iPr-dad)* → Co(CH3CH(CH3)NCHCHNC(CH3)CH3)* + H*", "values": "as above"}, {"step": "Co(CH3CH(CH3)NCHCHNC(CH3)CH3)* → Co* + CH3CH(CH3)NCHCHNC(CH3)CH3*", "values": "as above"}, {"step": "CH3CH(CH3)NCHCHNC(CH3)CH3* → CH3CH(CH3)NCHCHNC(CH2)CH3* + H*", "times": "2", "values": "as above"}, {"step": "CH3CH(CH3)NCHCHNC(CH2)CH3* → CH3CH(CH3)NCHCHNC(CH)CH3* + H*", "times": "2", "values": "as above"}, {"step": "CH3CH(CH3)NCHCHNC(CH)CH3* → CH3CH(CH3)NCCHNC(CH)CH3* + H*", "times": "2", "values": "as above"}, {"step": "CH3CH(CH3)NCCHNC(CH)CH3* → CH3CH(CH3)NCCHNC(C)CH3* + H*", "times": "2", "values": "as above"}, {"step": "CH3CH(CH3)NCCHNC(C)CH3* → CH3CH(CH3)NCCHN* + CH3CC*", "times": "2", "values": "as above"}, {"step": "CH3CH(CH3)NCCHN* → CH3C(CH3)NCCHN* + H*", "times": "2", "values": "as above"}, {"step": "CH3C(CH3)NCCHN* → CH3C(CH2)NCCHN* + H*", "times": "2", "values": "as above"}, {"step": "CH3C(CH2)NCCHN* → CH3C(CH)NCCHN* + H*", "times": "2", "values": "as above"}, {"step": "CH3C(CH)NCCHN* → CH3C(C)NCCHN* + H*", "times": "2", "values": "as above"}, {"step": "CH3C(C)NCCHN* → CH3C(C)NC* + HCN*", "times": "2", "values": "as above"}, {"step": "CH3C(C)NC* → CH3CC* + CN*", "times": "2", "values": "as above"}, {"step": "CH3CC* → CH2CC* + H*", "times": "4", "values": "as above"}, {"step": "CH2CC* → CHCC* + H*", "times": "4", "values": "as above"}, {"step": "CHCC* → CCC* + H*", "times": "4", "values": "as above"}, {"step": "HCN* → HCN(g)", "times": "2", "values": "as above"}, {"step": "2 H* → H2*, with no saddle by assumption", "times": "15", "values": "as above"}, {"step": "H2* → H2(g)", "times": "15", "values": "as above"}, {"step": "Co* → Co(s)", "values": "as above"}]}, "by_thermodynamics": {"about": "Each reactant's most favourable overall reaction by itself or with the film, whatever its rate, among the calculated solids and this network's gases, by rev-vdW-DF2's free energy at 300 °C.", "Co(iPr-dad)2": {"reaction": "4 CoAl(s) + Co(iPr-dad)2(g) → 4 AlN(s) + 5 Co(s) + 8 C(s) + 8 CH4(g)", "electronic energy, and free energy at 200, 300 and 400 °C with each gas at 1 bar, in eV": {"rev-vdW-DF2": [-12.35, -17.13, -17.98, -18.8], "r²SCAN+rVV10": [-13.73, -18.5, -19.35, -20.18], "optB88-vdW": [-13.22, -18.0, -18.84, -19.67], "RPBE": [-11.36, -16.14, -16.98, -17.81]}, "agreement": "The functionals agree on the sign at 300 °C, where they differ by up to 2.37 eV, or 13% of its mean size."}, "Al(C2H5)3": {"reaction": "Al(C2H5)3(g) → 1/4 Al4C3(s) + 3/2 C(s) + 15/4 CH4(g)", "electronic energy, and free energy at 200, 300 and 400 °C with each gas at 1 bar, in eV": {"rev-vdW-DF2": [-2.5, -4.0, -4.27, -4.53], "r²SCAN+rVV10": [-2.67, -4.17, -4.44, -4.7], "optB88-vdW": [-2.47, -3.97, -4.24, -4.5], "RPBE": [-2.22, -3.72, -3.99, -4.25]}, "agreement": "The functionals agree on the sign at 300 °C, where they differ by up to 0.45 eV, or 11% of its mean size."}}, "decomposition_in_the_gas": {"method": "Single points in Gaussian bases in our DFT code, on PBE0-D3(BJ) structures, for the single steps that a search with the learned potential OrbMol-v2 found likeliest. Saddles have transition-state theory's rates, and bonds that break without one a ceiling, from rejoining at every collision. The rates are for 10 Pa of the vapour in 100 Pa of N2, and are forward ones alone, so less is lost where the products rejoin. Surfaces, chains and routes of several steps aren't counted, and can be far faster. Against 5 measured rates of silanes' and aluminium alkyls' eliminations at high pressure, the rates were off by a mean factor of 18.1 in ωB97M-V, 19.8 in PBE0-D3(BJ) and 86.0 in r²SCAN-D4. As free-energy barriers, in ωB97M-V, 8 differences between them of over 0.2 eV (0.68 on average) were 29% off, and 100% had the right sign. So ωB97M-V missed our pass mark (tenfold, with differences under 50% off and 85% right in sign). No transition metal's rate was checked, nor the slowing at low pressure. These rates aren't in the simulation.", "Co(iPr-dad)2": {"fastest_at_400_°C": "Co(iPr-dad)2 → Co(CH3CH(CH3)NCHCHNCHCH3)(iPr-dad) + CH3", "doubts": ["The total lacks Co(iPr-dad)2 → Co(CH3CH(CH3)NCHCHNH)(iPr-dad) + CH3CHCH2, which has no rate but may be faster."], "log10 of a ceiling on the calculated channels' forward rate per second at 200, 300 and 400 °C": {"ωB97M-V": [-4.6, -0.4, 2.6], "PBE0-D3(BJ)": [-3.8, 0.3, 3.2], "r²SCAN-D4": [-2.3, 1.6, 4.3], "ωB97M(2)": [-4.8, -0.5, 2.5]}}, "Al(C2H5)3": {"fastest_at_400_°C": "Al(C2H5)3 → AlH(C2H5)2 + C2H4", "log10 of the calculated channels' forward rate per second at 200, 300 and 400 °C": {"ωB97M-V": [-1.5, 1.0, 2.8], "PBE0-D3(BJ)": [-0.8, 1.6, 3.3], "r²SCAN-D4": [0.5, 2.6, 4.2], "ωB97M(2)": [-2.0, 0.6, 2.4], "CCSD(T)": [-1.8, 0.8, 2.6]}}}}, "simulated_growth": {"about": "Simulated every 25 °C. Growth is the metal's atoms a nm² in the last cycle, and counts from 0.15. It's unlimited, as in chemical vapour deposition, if it's over 30 or if a dose of the precursor by itself still deposits over a quarter as much after 200 to 1,900 s of it, on the shared steps, which lack any traps or routes that this cycle's add. That deposit may then still be changing, by tenfold or more. What one reactant deposits otherwise is named at about that share, and etching is a net loss of the metal. Such rates assume an endless supply of gas. Self-limited growth needn't be saturated, since the cycle may clear the residues that stop a reactant by itself. A window is where growth is self-limited, the metal's share of the deposit is within 9 at.% of the film's, the precursor doesn't go on depositing with its residues, and no foreign solid is named. One is named only if it's favoured at the end of every dose (in unlimited growth, of the precursor's), among the elements and the incomplete set of compounds, nearly all binary, that were calculated. The face also has to hold over one atom a nm² of each of its foreign elements, even if only in whole ligands, so a solid may be favoured within a window too. Of several, the one that gains most for each of its atoms is named, though another may be more stable. All four functionals put every checked deposition from a halide, a carbonyl or RuO4 too far uphill, by about half of its enthalpy's mean size, so a lack of growth, or etching, may be false even where they agree.", "doubt": "The precursor's carbon has no sink in the model's main runs, so any that stays shuts the face, and limits the growth by assumption. A lack of deposition by the precursor alone, or a window's upper end, is therefore no sign that it's stable. In the other limit, if its carbon can also become graphite with no barrier, which may be too easy, the precursor alone first goes on depositing at 475 °C in rev-vdW-DF2. Only bare C atoms and chains become graphite, so any other fragments can jam the face, and delay that by over 100 K.", "rev-vdW-DF2": {"outcomes": {"50 to 100 °C": "no growth of CoAl, with solid C favoured", "125 to 150 °C": "no growth of CoAl, with solid AlN favoured", "175 to 200 °C": "no growth of CoAl, with solid C favoured", "225 to 275 °C": "no growth of CoAl, with solid C favoured; the co-reactant by itself, from the clean face, goes on depositing its own metal", "300 °C": "the cycles deposit an excess of the co-reactant's metal, with solid C favoured; the co-reactant by itself, from the clean face, goes on depositing its own metal", "325 to 350 °C": "no growth of CoAl, with solid C favoured; the co-reactant by itself, from the clean face, goes on depositing its own metal", "375 to 650 °C": "no growth of CoAl, with solid C favoured"}, "°C": [100, 150, 200, 250, 300, 350, 400], "Co in a cycle": [0, 0, 0, 0, 0, 0, 0], "Al in a cycle": [0, 0.0096, 0.032, 0.31, 1.2, 0.39, 0.18], "Co from the precursor alone, with no sink for its carbon": [0, 0, 0, 0, 0, 0, 0], "Co from the precursor alone, if its residues can form solids, and its carbon graphite, with no barrier": [0, 0, 0, 0, 0, 0.011, 0.046], "atoms from Al(C2H5)3 alone, in one dose after a long exposure of the clean face": [0, 0.018, 0.054, 0.58, 0.76, 0.15, 0.067], "still_changing_in_the_last_cycle": "150, 200 and 300 to 525 °C", "C left in broken ligands by its first dose": [16, 15], "at_400_°C_where_the_cycles_give_no_growth": {"left_on_each_nm2": {"Al*": 14, "CCC*": 5.4, "Al(C2H5)*": 4.7}}}, "r²SCAN+rVV10": {"outcomes": {"50 to 125 °C": "no growth of CoAl, with solid C favoured", "150 °C": "no growth of CoAl, with solid AlN favoured", "175 to 200 °C": "no growth of CoAl, with solid C favoured", "225 to 275 °C": "no growth of CoAl, with solid C favoured; the co-reactant by itself, from the clean face, goes on depositing its own metal", "300 °C": "the cycles deposit an excess of the co-reactant's metal, with solid C favoured; the co-reactant by itself, from the clean face, goes on depositing its own metal", "325 °C": "the cycles deposit an excess of the co-reactant's metal, with solid Al4C3 favoured; the co-reactant by itself, from the clean face, goes on depositing its own metal", "350 to 650 °C": "the cycles deposit an excess of the co-reactant's metal, with solid C favoured; the co-reactant by itself, from the clean face, goes on depositing its own metal"}, "°C": [100, 150, 200, 250, 300, 350, 400], "Co in a cycle": [0, 0, 0, 0, 0, 0, 0], "Al in a cycle": [0, 0, 0.043, 0.28, 2.6, 3.0, 1.8], "Co from the precursor alone, with no sink for its carbon": [0, 0.0096, 0, 0, 0, 0, 0], "Co from the precursor alone, if its residues can form solids, and its carbon graphite, with no barrier": [0, 0.012, 0, 0, 0, 0, 0], "atoms from Al(C2H5)3 alone, in one dose after a long exposure of the clean face": [0, 0, 0.056, 0.58, 4.6, 2.1, 0.71], "still_changing_in_the_last_cycle": "325 to 500 °C", "C left in broken ligands by its first dose": [15, 15, 12], "at_275_°C_where_the_cycles_give_no_growth": {"left_on_each_nm2": {"Al*": 14, "Al(C2H5)*": 4.7, "CCC*": 3.8, "H*": 2.6}}}, "optB88-vdW": {"outcomes": {"50 to 125 °C": "no growth of CoAl, with solid C favoured", "150 to 175 °C": "no growth of CoAl, with solid AlN favoured", "200 to 275 °C": "no growth of CoAl, with solid C favoured", "300 °C": "no growth of CoAl, with solid C favoured; the co-reactant by itself, from the clean face, goes on depositing its own metal", "325 to 650 °C": "no growth of CoAl, with solid C favoured"}, "°C": [100, 150, 200, 250, 300, 350, 400], "Co in a cycle": [0, 0, 0, 0, 0, 0, 0], "Al in a cycle": [0, 0, 0.076, 0.021, 0.14, 0.23, 0.055], "Co from the precursor alone, with no sink for its carbon": [0, 0, 0, 0, 0, 0, 0], "Co from the precursor alone, if its residues can form solids, and its carbon graphite, with no barrier": [0, 0, 0, 0, 0, 0.025, 0.12], "atoms from Al(C2H5)3 alone, in one dose after a long exposure of the clean face": [0, 0, 0.023, 0.035, 0.19, 0.059, 0.023], "still_changing_in_the_last_cycle": "250 and 325 to 425 °C", "C left in broken ligands by its first dose": [15, 16, 16], "at_400_°C_where_the_cycles_give_no_growth": {"left_on_each_nm2": {"Al*": 14, "CCC*": 5.3, "Al(C2H5)*": 4.7}}}, "RPBE": {"outcomes": {"50 to 650 °C": "no growth of CoAl, with solid C favoured"}, "°C": [100, 150, 200, 250, 300, 350, 400], "Co in a cycle": [0, 0, 0, 0, 0, 0, 0], "Al in a cycle": [0, 0, 0, 0, 0, 0, 0], "Co from the precursor alone, with no sink for its carbon": [0, 0, 0, 0, 0, 0, 0], "Co from the precursor alone, if its residues can form solids, and its carbon graphite, with no barrier": [0, 0, 0, 0, 0, 0, 0], "C left in broken ligands by its first dose": [0, 0, 0, 0, 0, 0, 0], "at_400_°C_where_the_cycles_give_no_growth": {"left_on_each_nm2": {"CCC*": 5.3, "Al*": 4.4, "Al(C2H5)*": 1.3}, "most_limiting_step": "Al(C2H5)* → Al* + C2H5*, in the dose and purge of Al(C2H5)3. Its barrier on the bare face is 1.71 eV. Made ten times faster both ways, it raises the growth a few cycles later from 8.1e-08 to 3.4e-07, the most of 19 tried that pile up no residue. Over the last 20 of 200 more cycles the mean growth is 7.4e-08 with that haste, and 3e-08 without."}}, "rev-vdW-DF2, if every adsorbate crowds every other": {"50 to 125 °C": "no growth of CoAl, with solid C favoured", "150 to 175 °C": "no growth of CoAl, with solid AlN favoured", "200 to 650 °C": "no growth of CoAl, with solid C favoured"}}, "one_simulated_cycle": {"about": "Cycle 100 of rev-vdW-DF2's simulation at 400 °C, on each nm². Only the largest amounts are given.", "doses": [{"dose": "Co(iPr-dad)2", "gases_given_off_less_taken_up": {}, "left_after_its_purge": {"Al*": 14, "CCC*": 5.4, "Al(C2H5)*": 4.7}, "change_in_solids": {}}, {"dose": "Al(C2H5)3", "gases_given_off_less_taken_up": {"C2H4(g)": 0.49, "H2(g)": 0.32, "Al(C2H5)3(g)": -0.18, "C2H2(g)": 0.047}, "left_after_its_purge": {"Al*": 14, "CCC*": 5.4, "Al(C2H5)*": 4.7}, "change_in_solids": {"Al(s)": 0.18}}]}, "simulated_window_up_to_400_°C": {"rev-vdW-DF2": "none", "r²SCAN+rVV10": "none", "optB88-vdW": "none", "RPBE": "none", "agreement": "No functional has one.", "rev-vdW-DF2, if every adsorbate crowds every other": "none"}}